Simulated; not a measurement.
{"material": "amorphous Hf₃₁Ta₂₆Sr₂₃Si₂₀ oxide", "family": "amorphous high-κ oxides", "design": {"base": "Ta", "second": "Sr", "second_percent": 23, "third": "Si", "third_percent": 20, "fourth": "Hf", "fourth_percent": 31, "nitrogen": 0}, "nominal_atomic_percent": {"Hf": 10.69, "O": 65.52, "Si": 6.9, "Sr": 7.93, "Ta": 8.97}, "method": "The learned potential PET-MAD-S 1.6 cooled 6 melts of about 100 atoms (starting temperature 4300 to 4500 K) at 95 to 99 K/ps, with its pressure corrected to DFT's, to 45% of their starting temperature, and then to 300 K in a few ps. r²SCAN+rVV10 then relaxed each glass's atoms and volume at 0 K. Springs kept the hot anions from pairing. So fast a quench leaves more disorder than a real glass has, and the composition may really crystallise or unmix. VASP then calculated the cells in r²SCAN+rVV10 at one k-point, without spin. A cell counts as relaxed if no force is over 0.15 eV/Å. A learned potential proposes how the ions follow a strain or a field, and directions in which it slides are pinned. That can leave one cell's modulus a fifth too high. The moduli are Voigt's averages, an upper bound. Neighbours are counted within 1.32 times the cation's usual distance to its three nearest anions, and their means are over the cations. The mean bond length averages each kind of bond's median. The formation energy is from the elements' crystals and molecules, whose runs had their own cutoff and k-meshes, with no correction. The electrons' responses are plain r²SCAN's. The spectrum is of independent electrons on a finer mesh, with the empty bands raised by HSE06's shift. Tauc's line is fitted where α is 30,000 to 200,000 per cm, and no gap is given where it ends well below the cells' lowest transitions. The index is at 633 nm, from ε∞ in a finite field, with that spectrum's dispersion.", "check_against_measurements": {"summary": "Against measurements on dense films and bulk glasses of oxides and oxynitrides, this method's mean error, and its root-mean-square error in a change, were: density 1% low and 5% (45 cases); Young's modulus 18% low and 21% (29 cases); index 1% high and 3% (34 cases); dielectric constant κ 3% low and 37% (76 cases); Tauc gap 13% low and 23% (31 cases, and 1 with no value). Over amorphous materials of all sorts, they were 1% high and 2% for 50 bond lengths, and 1% high and 13% for 53 coordination numbers. No formation energy or thermal conductivity was compared.", "properties": {"density": {"bar": "met", "least_change_taken_as_resolved": "12%"}, "Young's modulus": {"bar": "missed, with an error in a change of 21% (23% among films), against a bar of 11% and 64% for predicting no change", "least_change_taken_as_resolved": "26%"}, "refractive index": {"bar": "missed, with an error in a change of 4.1% among films, against a bar of 3.5% and 19% for predicting no change", "least_change_taken_as_resolved": "7%"}, "dielectric constant κ": {"bar": "missed, with an error in a change of 37% (45% among films), against a bar of 15% and 90% for predicting no change", "least_change_taken_as_resolved": "57%"}, "Tauc gap": {"bar": "missed, with an error in a change of 23%, against a bar of 9% and 39% for predicting no change", "least_change_taken_as_resolved": "26%"}, "mean bond length": {"bar": "missed, with an error in a change of 2.7% among films, against a bar of 2% and 22% for predicting no change", "least_change_taken_as_resolved": "4%"}, "mean coordination number": {"bar": "missed, with an error in a change of 13% (15% among films), against a bar of 10% and 69% for predicting no change", "least_change_taken_as_resolved": "17%"}}}, "density_g_per_cm3": {"mean": 6.454, "standard_error": 0.07, "cells": 6}, "youngs_modulus_gpa": {"mean": 79.649, "standard_error": 8.626, "cells": 5}, "refractive_index": {"mean": 1.867, "standard_error": 0.011, "cells": 4}, "static_dielectric_constant": {"mean": 13.06, "standard_error": 0.419, "cells": 4}, "tauc_gap_ev": {"mean": 5.256, "standard_error": 0.051, "cells": 4}, "mean_coordination": {"mean": 5.831, "standard_error": 0.045, "cells": 6}, "mean_bond_length_angstrom": {"mean": 2.147, "standard_error": 0.004, "cells": 6}, "formation_energy_ev_per_atom": {"mean": -3.333, "standard_error": 0.012, "cells": 6}, "reuss_lower_bound_on_youngs_modulus_gpa": 60.884, "neighbours": {"Hf": {"O": {"number": 6.141, "median_distance_angstrom": 2.095}}, "O": {"Hf": {"number": 1.0, "median_distance_angstrom": 2.095}, "Si": {"number": 0.417, "median_distance_angstrom": 1.631}, "Sr": {"number": 0.878, "median_distance_angstrom": 2.611}, "Ta": {"number": 0.776, "median_distance_angstrom": 1.968}}, "Si": {"O": {"number": 4.0, "median_distance_angstrom": 1.631}}, "Sr": {"O": {"number": 7.188, "median_distance_angstrom": 2.611}}, "Ta": {"O": {"number": 5.648, "median_distance_angstrom": 1.968}}}, "spectrum": {"note": "Near and below the gap it includes the defect states that so fast a quench leaves.", "photon_energy_ev": [4.3, 4.8, 5.3, 5.8, 6.3, 6.8, 7.3, 7.8, 8.3], "epsilon_2": [0.0, 0.004, 0.05, 0.38, 1.249, 2.187, 3.006, 3.474, 3.674]}, "notes_on_the_results": {"remarks": ["Cell 4 gave no elastic constants. They came out unstable, which this method's noise can cause.", "HSE06's highest filled and lowest empty levels at Γ, which may be a defect's, lie 4.99, 5.15, 4.74, 4.90 eV apart in the cells. It puts the six levels on each side of the gap 1.10 eV further apart, on average, than r²SCAN does.", "Tauc's line is fitted to the cells' mean r²SCAN spectrum of independent electrons, raised by that much, where α is 30,000 to 200,000 cm⁻¹. α first reaches 10,000 cm⁻¹ at 5.45 eV and 100,000 cm⁻¹ at 6.10 eV.", "The cells' own indices are 1.891, 1.852, 1.879, 1.846, and those cells' mean density is 6.378 g/cm³."]}, "run_times": ["melt and quench on the learned potential PET-MAD-S 1.6 (with VASP's single points, to correct its pressure), 6 runs (98 to 102 atoms): 6,413 to 8,268 s each on 4 vCPUs (AMD EPYC).", "r²SCAN+rVV10 relaxation in VASP, 6 runs (98 to 102 atoms): 409 to 2,184 s each on 16 vCPUs (AMD EPYC, Intel Xeon).", "r²SCAN response to a field in VASP, 4 runs (98 to 102 atoms): 995 to 2,995 s each on 16 vCPUs (AMD EPYC, Intel Xeon).", "r²SCAN+rVV10 force constants in VASP, 4 runs (98 to 102 atoms): 769 to 1,602 s each on 16 vCPUs (AMD EPYC).", "r²SCAN+rVV10 elastic constants in VASP, 5 runs (98 to 102 atoms): 1,031 to 1,876 s each on 16 vCPUs (AMD EPYC).", "HSE06 levels in VASP, 4 runs (98 to 102 atoms): 220 to 429 s each on 16 vCPUs (AMD EPYC).", "r²SCAN optical spectrum in VASP, 4 runs (98 to 102 atoms): 550 to 794 s each on 16 vCPUs (AMD EPYC, Intel Xeon).", "r²SCAN response to a field in VASP (again, by damped steps, as the Born charges had missed their sum rule) (102 atoms): 1,980 s on 16 vCPUs (Intel Xeon).", "r²SCAN+rVV10 elastic constants in VASP, with no result: 1,473 s on 16 vCPUs (Intel Xeon)."]}